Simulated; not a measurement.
{"formula": "C15H15NO2", "space_group": "P-1", "property": "Bader charges", "method": {"name": "r²SCAN+rVV10, with Bader's analysis of the density", "program": "our DFT code", "known_error": "In our tests on over 100 crystals, our DFT code's and VASP's mean charges of an element differed by 0.01 e in the median, and by about 0.3 e at most, in perchlorates, where our DFT code's match a calculation with all the electrons."}, "notes": ["Sites are numbered by element in the order of the structure's list, and are given only where an element's atoms differ by 0.05 e or more.", "A Bader charge is not an oxidation state: in a salt it's usually smaller, and in an alloy it also counts how the atoms share the space.", "Our own script averages the atoms' charges, and gives any maximum of the density on a bond between two like atoms of a non-metal or metalloid to those atoms."], "caution": "The crystal's structure or ground state is in some doubt; see the notes after the results.", "values": {"mean_charges_e": {"C": 0.14, "H": 0.11, "O": -1.23, "N": -1.37}, "charges_of_unlike_sites_e": {"C1": -0.03, "C2": 0.01, "C3": -0.04, "C4": 0.83, "C5": 0.54, "C6": 0.37, "C7": -0.02, "C8": -0.01, "C9": -0.02, "C10": 0.01, "C11": -0.03, "C12": -0.02, "C13": 0.56, "C14": -0.05, "C15": -0.02, "H1": 0.05, "H2": 0.64, "H3": 0.03, "H4": 0.04, "H5": 0.04, "H6": 0.53, "H7": 0.03, "H8": 0.02, "H9": 0.06, "H10": 0.06, "H11": 0.06, "H12": 0.09, "H13": 0.02, "H14": 0.03, "H15": 0.03}, "mean_basin_volumes_Å3": {"C": 9.7, "H": 6.0, "O": 16.3, "N": 12.6}}, "structure": {"cell": {"a": 7.467, "b": 8.308, "c": 10.453, "alpha": 80.01, "beta": 75.6, "gamma": 63.94}, "sites": [["C", "2i", 0.1179, 0.1302, 0.1839], ["C", "2i", 0.185, 0.9317, 0.2134], ["C", "2i", 0.1913, 0.8251, 0.1218], ["C", "2i", 0.2103, 0.209, 0.5897], ["C", "2i", 0.211, 0.3192, 0.6811], ["C", "2i", 0.2409, 0.8475, 0.3348], ["C", "2i", 0.243, 0.5309, 0.05], ["C", "2i", 0.2458, 0.6411, 0.148], ["C", "2i", 0.2857, 0.2441, 0.7953], ["C", "2i", 0.2866, 0.0184, 0.6259], ["C", "2i", 0.2965, 0.5623, 0.2706], ["C", "2i", 0.2963, 0.6634, 0.3626], ["C", "2i", 0.2967, 0.8999, 0.541], ["C", "2i", 0.3555, 0.9471, 0.747], ["C", "2i", 0.3561, 0.058, 0.8294], ["H", "2i", 0.0256, 0.7938, 0.7514], ["H", "2i", 0.0574, 0.5389, 0.5851], ["H", "2i", 0.0964, 0.1688, 0.0819], ["H", "2i", 0.1043, 0.5077, 0.0777], ["H", "2i", 0.1502, 0.8888, 0.0273], ["H", "2i", 0.1863, 0.0922, 0.4073], ["H", "2i", 0.2284, 0.1753, 0.1984], ["H", "2i", 0.2482, 0.5973, 0.9502], ["H", "2i", 0.2891, 0.3321, 0.8592], ["H", "2i", 0.3285, 0.4216, 0.2971], ["H", "2i", 0.3322, 0.5987, 0.4578], ["H", "2i", 0.3558, 0.7569, 0.5705], ["H", "2i", 0.3719, 0.3992, 0.0465], ["H", "2i", 0.4071, 0.8037, 0.7725], ["H", "2i", 0.4109, 0.0036, 0.9212], ["O", "2i", 0.1415, 0.4985, 0.6532], ["O", "2i", 0.1466, 0.2788, 0.4814], ["N", "2i", 0.2375, 0.9541, 0.4263]], "relaxed_in": "r²SCAN+rVV10", "starting_structure": "a measured one from the Crystallography Open Database"}, "ground_state": {"method": "r²SCAN+rVV10", "program": "our DFT code", "energy_above_hull_meV_per_atom": 159, "magnetic_order": "none"}, "notes_on_the_results": {"notes": ["The remaining notes are on the crystal's structure and ground state.", "In our tests on crystals of molecules, so narrow a gap in r²SCAN+rVV10 was typically 25 to 40% narrower than HSE06's, which may itself be too narrow."]}, "run_times": {"this_property": ["Our DFT code, r²SCAN+rVV10 single point with Bader charges (66 atoms, 75 k-points): 40 s on 16 vCPUs (AMD EPYC)."]}}